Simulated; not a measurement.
{"formula": "RbSb3Se5", "space_group": "P2_1/c", "property": "effective masses", "method": {"name": "r²SCAN+rVV10 without spin–orbit coupling or phonons, as the bare bands' conductivity masses, averaged over each edge's carriers at 300 K", "program": "The DFT code and BoltzTraP2 26.3.1", "known_error": "In our tests against HSE06 with spin–orbit coupling, r²SCAN's mean masses were 8% off for the electrons of 12 semiconductors and 13% off for the holes of nine, which were mostly too light."}, "notes": ["A carrier's mass is the harmonic mean over directions.", "The distance to the next band is the least at one k-point, among the states within 0.1 eV of the edge.", "Spin–orbit coupling on its heavy atoms can change the masses markedly.", "Coordinates of k are in the reciprocal axes of the conventional cell.", "The remaining notes are on the crystal's structure and ground state.", "The gap in r²SCAN+rVV10 is typically 20 to 30% too narrow, by our tests."], "values": {"electron_mass_mₑ": 0.56, "electron_masses_by_direction_mₑ": {"at 7° from a": 0.32, "at 7° from the normal to the ab plane": 0.6, "along b": 1.7}, "electron_density_of_states_mass_mₑ": 1.1, "effective_density_of_conduction_states_at_300_K_per_cm3": 2.9e+19, "conduction_bottom_at": "near k = (0.43, 0.01, −0.76)", "distance_to_the_next_conduction_band_eV": 0.03, "hole_mass_mₑ": 1.2, "hole_masses_by_direction_mₑ": {"at 11° from a": 0.68, "along b": 1.6, "at 11° from the normal to the ab plane": 2.4}, "hole_density_of_states_mass_mₑ": 1.3, "effective_density_of_valence_states_at_300_K_per_cm3": 3.7e+19, "valence_top_at": "zone-boundary point k = (0.5, 0, 0)", "distance_to_the_next_valence_band_eV": 0.0}, "structure": {"cell": {"a": 8.76, "b": 12.968, "c": 12.227, "beta": 128.83}, "sites": [["Rb", "4e", 0.1807, 0.2488, 0.2977], ["Sb", "4e", 0.2386, 0.5982, 0.1212], ["Sb", "4e", 0.3135, 0.5394, 0.8201], ["Sb", "4e", 0.3616, 0.558, 0.5402], ["Se", "4e", 0.0962, 0.5145, 0.2821], ["Se", "4e", 0.1323, 0.6397, 0.5861], ["Se", "4e", 0.3217, 0.0898, 0.5992], ["Se", "4e", 0.3201, 0.6903, 0.9607], ["Se", "4e", 0.4039, 0.1286, 0.1456]], "relaxed_in": "r²SCAN+rVV10", "starting_structure": "a measured one from the Crystallography Open Database"}, "ground_state": {"method": "r²SCAN+rVV10", "program": "dft", "energy_above_hull_meV_per_atom": 0, "magnetic_order": "none"}, "run_times": {"this_property": ["r²SCAN+rVV10 single point with band energies, 7 runs (36 atoms, 12 k-points): from 13 s (bands at 1 k-point) to 5.0 min (bands at 320 k-points) on 16 vCPUs, summing to 16 min.", "BoltzTraP2, band interpolation and Boltzmann transport (36 atoms, 12 bands, 646 irreducible k-points): 11 s on 4 vCPUs (AMD EPYC).", "Together these used 4.3 vCPU-hours."]}}